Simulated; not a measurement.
{"formula": "Sc2SeS2", "space_group": "Immm", "property": "refractive index and optical absorption", "method": {"name": "r²SCAN by independent particles, moved to HSE06's gap, without excitons, local fields, phonons or spin–orbit coupling", "program": "dft", "known_error": "In our tests on 54 crystals with direct gaps over 1.2 eV, it missed the refractive index measured below the gap by 3% on average, while Abbe numbers were about a quarter too high, and absorption near the edge was often only half the measured."}, "notes": ["The onsets share the error of HSE06's gap. In our tests on 150 semiconductors to which it gave 1 to 4 eV, HSE06 missed the measured gap by 0.3 eV on average, and was up to about 1 eV too narrow in ionic ones.", "Coordinates of k are in the reciprocal axes of the conventional cell.", "The remaining notes are on the crystal's structure and ground state.", "The gap in r²SCAN is typically 20 to 30% too narrow, by our tests."], "caution": "Some of these results are doubtful; see the notes after them.", "values": {"refractive_index_at_long_wavelengths": 2.66, "electronic_permittivity": 7.09, "refractive_index_at_589_nm": 2.96, "refractive_index_at_589_nm_by_polarisation": {"along a": 3.09, "along b": 2.81, "along c": 2.97}, "birefringence_at_long_wavelengths": 0.183, "birefringence_at_589_nm": 0.277, "abbe_number": null, "onset_of_direct_absorption_at_1_per_μm_eV": 2.6, "onset_above_band_gap_eV": 0.48, "onset_of_direct_absorption_at_10_per_μm_eV": 2.97, "direct_absorption_at_589_nm_per_μm": 0, "efficiency_of_an_ideal_solar_cell_0.5_μm_thick_by_direct_absorption_percent": 8.2}, "structure": {"cell": {"a": 3.763, "b": 5.112, "c": 11.86}, "sites": [["Sc", "4i", 0, 0, 0.1632], ["Se", "2b", 0, 0.5, 0.5], ["S", "4j", 0.5, 0, 0.3099]], "relaxed_in": "r²SCAN", "starting_structure": "a calculated one, made by putting other elements into a structure from the Materials Project or the Crystallography Open Database and relaxing it with the learned potential PET-OMat"}, "ground_state": {"method": "r²SCAN", "program": "dft", "energy_above_hull_meV_per_atom": 13, "magnetic_order": "none"}, "notes_on_the_results": {"notes": ["Every transition is moved up by 0.66 eV, which makes the least direct gap 2.58 eV, as in HSE06. The band gap in HSE06 is 2.12 eV, and without phonons nothing is absorbed between the two.", "The transition across r²SCAN's least direct gap, at the zone-boundary point k = (0, 0.5, 0.5), is weak: its Kane energy 2|p|²/m is 0.75 eV, as a mean over polarisations (0.00 along a, 0.22 along b and 2.0 along c). The first transition at that point whose mean Kane energy is 1 eV or more lies 0.77 eV higher.", "Some polarisation reaches 1 per μm at 2.58 eV, and at 2.88 eV all of them do, a spread of 0.30 eV. By axis, it is first reached at 2.77 eV along a, 2.88 eV along b and 2.58 eV along c.", "Up to 10 eV, the mean ε₂, smoothed, has peaks of 10 at 3.9 eV, 7.5 at 5.7 eV and 5.0 at 7.7 eV.", "The mean index rises by 0.3734 from 656 to 486 nm, for an Abbe number of 5.3, which doesn't count, since the crystal absorbs at or near those wavelengths.", "Sunlight (AM1.5G) offers 12.1 mA/cm² above the band gap of 2.12 eV, of which a film 500 nm thick on a mirror, with no reflection at its front, absorbs 5.0. With only the radiative loss of a perfect absorber with that gap, a film's efficiency would be 8.2%. That counts only direct absorption. With so indirect a gap a real film also absorbs with a phonon's help, as silicon does, and could be far more efficient."]}, "run_times": {"this_property": ["HSE06 single point with band energies (5 atoms, 72 k-points, bands at 4 k-points): 18 s on 16 vCPUs (AMD EPYC).", "r²SCAN single point with independent-particle optics, 2 runs (5 atoms, 144 k-points): 4 s (1 k-point for the optics, 20 empty bands) and 30 s (32 empty bands) on 4 vCPUs (AMD EPYC).", "Together these used 7.1 vCPU-minutes."]}}